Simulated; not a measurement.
{"material": "amorphous SiO₂/largely crystalline HfO₂ with an oxide layer of 75% Pa and 25% Ga", "family": "dipole layers between amorphous silica and largely crystalline hafnia", "design": {"dopant": "Pa", "codopant": "Ga", "share": 25}, "added_cations_1e14_per_cm2": {"Ga": 1.81, "Pa": 5.44}, "method": "Learned potentials made this structure. NEP89 quenched the two films, and PET-MAD relaxed them, and then, with every mass set to 25 u, melted the middle of the stack at 5000 K, held it at 3200 K for 4.5 ps, cooled it to 1400 K in 9 ps and then to 100 K, and relaxed it. r²SCAN at 500 eV (PAW, Γ point, dipole correction) then relaxed it for up to 12 steps, towards 0.12 eV/Å. Atoms tagged 0 stayed where the potentials put them, and those tagged 2 moved as one body. The undoped stacks' and crystalline oxides' values were calculated beforehand in the DFT code, with the same PAW files. A threshold shift is the vacuum step of a blank, which is the same stack with a layer of HfO₂, less this stack's.", "check_against_measurements": "This method missed its check: for six elements, differences between mean shifts were 0.32 V off, where 0.25 was allowed and predicting no change gives 0.44. That supports a large change's direction, and not its size. The other quantities are unchecked. No measured shift was compared for Ga. No measured shift was compared for Pa.", "limits": "There is no silicon channel, gate metal or fixed charge, and the layer was put at the interface by hand. The potentials have no explicit long-range electrostatics. PET-MAD's energies favour large dipoles more than r²SCAN's do, so it probably exaggerates differences between layers. The slab's free faces can set its gap. The melt's height is fixed by an assumed volume for each oxide, which the added thickness mostly repeats.", "note": "This is one small glass. Its step scatters from glass to glass by 0.6 to 1.2 V, depending on the layer, so only the mean of many is a prediction. A state's shares are as the DFT code divides it among the atoms, and another division would give other shares.", "zero_of_the_shifts": "The blank only adds HfO₂ to HfO₂, which should shift nothing, yet its vacuum step lies 0.26 ± 0.05 V from that of the stack with no layer, for an unknown cause. So the zero of these shifts is unsure by about that much, and those from the blank were mostly more negative than the measured ones. This layer's mean shift is negative from the blank and positive from the stack with no layer, so the calculation doesn't show which way it moves a threshold.", "threshold_shift_of_all_cells_V": {"mean": -0.136, "standard_error": 0.065, "cells": 128, "mean_from_the_stack_with_no_layer": 0.129}, "r2SCAN": {"vacuum_step_hafnia_less_silica_eV": -1.235, "slab_gap_eV": 2.69, "highest_filled_state_shares": {"O": 0.93, "Si": 0.0, "Hf": 0.04, "Pa": 0.02, "Ga": 0.0}, "lowest_empty_state_shares": {"O": 0.1, "Si": 0.0, "Hf": 0.0, "Pa": 0.89, "Ga": 0.0}, "threshold_shift_V": -0.104, "largest_force_left_eV_per_angstrom": 0.092, "dopants": {"Ga": {"effective_coordination_number": 4.0, "oxygen_bond_angstrom": 1.864, "share_of_its_oxygens_on_Si": 0.5, "share_of_its_oxygens_on_Hf": 0.38}, "Pa": {"effective_coordination_number": 4.47, "oxygen_bond_angstrom": 2.14, "share_of_its_oxygens_on_Si": 0.2, "share_of_its_oxygens_on_Hf": 0.64}}, "Si_O_Si_bridges": 42, "oxygens_on_one_Si": 12, "O_O_bonds": 0}, "structure_from_the_learned_potentials": {"cell_angstrom": [10.5, 10.5, 30.0], "elements": "O Si O O O O Si O O O Si O O O Si O O Si O Si O Si O O O Si O Si Si O Si Si O O O O Si O O O O O Si O O O O O Si Si Si Si O O O O O O O O Si O O Si Si Si O O Si O Si O Hf O O O Hf Hf Hf O O O Hf Hf O O O Hf Hf O O Hf O O O O Hf O O Hf Hf Hf O O O O O O Hf O Hf O O O O O Hf O Hf Hf O Hf O Hf O O O O O O Hf O Hf O O O O O Hf Hf O O O O O O O O O O O Pa Pa Pa O O O O Ga O O Ga Pa O O O O O Pa Pa", "tags": "10101111011001011011101010001011110111000010000100101010010000010110110022222221112212211212111112211222112221112121212121212121221122121211121111111111111111111111111111", "positions_angstrom": [[10.291, 4.634, 14.275], [9.276, 6.598, 9.023], [2.11, 10.457, 11.223], [2.996, 5.014, 5.306], [0.186, 4.479, 11.548], [0.345, 8.377, 14.605], [6.288, 6.751, 15.426], [2.3, 1.499, 13.433], [1.563, 6.036, 7.037], [8.536, 6.172, 10.378], [1.384, 1.009, 12.241], [9.256, 2.443, 7.59], [2.486, 1.594, 9.03], [6.34, 5.398, 14.527], [8.118, 1.306, 7.48], [8.871, 0.23, 10.762], [6.753, 7.253, 11.871], [5.619, 5.34, 8.577], [4.368, 1.206, 10.882], [3.139, 0.503, 10.085], [8.822, 7.075, 13.499], [3.418, 9.474, 7.56], [4.855, 6.744, 16.174], [8.483, 7.932, 8.505], [5.359, 1.408, 17.978], [4.455, 5.193, 6.009], [5.246, 6.572, 5.646], [1.819, 4.564, 6.373], [5.401, 1.449, 12.095], [4.248, 5.209, 7.667], [9.972, 4.612, 15.915], [0.114, 3.283, 10.456], [10.215, 8.567, 11.908], [2.3, 4.312, 13.249], [0.328, 7.123, 8.969], [7.458, 4.658, 12.148], [9.396, 9.948, 12.061], [8.071, 9.5, 12.924], [0.644, 3.569, 8.878], [4.739, 2.2, 7.723], [10.146, 8.079, 6.595], [4.772, 8.794, 6.984], [10.369, 7.629, 13.26], [6.522, 4.073, 8.058], [7.016, 1.912, 6.446], [3.622, 9.763, 9.163], [6.17, 6.789, 8.105], [6.856, 1.89, 11.447], [5.922, 2.996, 6.967], [5.887, 7.631, 6.731], [8.008, 1.568, 10.354], [8.675, 8.676, 7.079], [0.953, 2.135, 11.176], [8.685, 10.321, 7.128], [9.051, 2.808, 10.332], [0.257, 4.085, 6.27], [2.465, 3.141, 6.895], [0.929, 6.502, 12.888], [2.119, 8.528, 7.413], [7.323, 1.287, 8.894], [10.026, 3.853, 7.724], [3.101, 0.407, 6.827], [5.366, 3.873, 5.707], [7.128, 5.853, 11.118], [0.922, 7.451, 7.476], [0.842, 4.893, 13.007], [5.018, 2.747, 13.054], [9.201, 5.213, 8.124], [7.511, 7.955, 13.11], [5.846, 5.404, 10.186], [3.167, 1.871, 7.575], [7.318, 8.254, 6.241], [9.569, 2.399, 23.164], [8.214, 9.403, 24.625], [2.964, 5.899, 24.635], [8.214, 5.898, 24.626], [9.582, 5.898, 23.158], [6.913, 4.146, 24.264], [9.582, 9.4, 23.156], [9.419, 5.689, 20.993], [6.974, 2.294, 19.894], [5.662, 0.178, 13.026], [1.667, 7.648, 24.265], [6.919, 7.649, 24.256], [1.309, 4.597, 18.723], [8.156, 0.663, 22.674], [5.764, 2.401, 24.693], [0.301, 2.762, 18.582], [6.12, 10.414, 14.955], [2.906, 4.141, 22.684], [3.341, 0.264, 19.091], [1.66, 0.651, 24.272], [0.253, 3.323, 16.522], [4.224, 9.324, 21.038], [9.128, 4.174, 18.867], [8.786, 2.103, 13.973], [7.823, 8.74, 17.378], [0.512, 2.399, 24.694], [5.435, 4.147, 22.88], [5.155, 0.762, 19.929], [2.586, 4.492, 20.543], [4.33, 5.899, 23.162], [0.186, 4.146, 22.882], [5.774, 5.904, 24.684], [8.387, 10.18, 18.782], [9.29, 2.468, 21.062], [2.918, 7.651, 22.68], [5.434, 0.653, 22.88], [4.318, 2.4, 23.171], [10.223, 5.986, 16.776], [2.154, 0.79, 20.632], [1.468, 6.185, 20.608], [5.775, 9.398, 24.686], [8.363, 4.145, 15.91], [5.445, 7.651, 22.868], [9.312, 9.43, 21.051], [6.913, 0.652, 24.263], [6.347, 8.122, 18.782], [4.329, 9.401, 23.164], [10.359, 9.26, 19.212], [2.956, 2.402, 24.653], [2.925, 7.73, 20.455], [8.157, 4.14, 22.676], [8.066, 4.17, 20.612], [0.523, 5.903, 24.689], [1.5, 9.315, 20.558], [2.963, 9.402, 24.636], [1.49, 2.718, 20.512], [0.186, 0.653, 22.881], [2.905, 0.663, 22.685], [1.055, 7.831, 16.449], [0.99, 7.64, 18.562], [1.661, 4.146, 24.271], [8.206, 2.401, 24.644], [8.965, 1.816, 17.477], [0.196, 7.65, 22.871], [5.807, 4.26, 17.247], [8.169, 7.651, 22.671], [8.356, 0.714, 20.518], [10.392, 6.007, 19.173], [7.534, 7.036, 16.385], [0.522, 9.396, 24.687], [1.126, 0.694, 15.984], [6.659, 10.106, 20.708], [3.745, 7.244, 18.688], [8.043, 10.098, 15.723], [2.193, 2.331, 17.932], [6.609, 1.922, 15.451], [8.91, 7.595, 19.047], [4.222, 0.391, 15.249], [10.481, 0.377, 12.894], [7.318, 3.598, 13.968], [3.465, 4.889, 17.198], [3.245, 1.022, 16.854], [2.717, 8.977, 16.695], [0.326, 0.779, 19.346], [6.812, 5.762, 20.496], [4.096, 2.033, 20.997], [4.344, 8.211, 17.246], [5.794, 9.31, 16.697], [6.404, 8.074, 14.318], [3.314, 2.963, 13.884], [7.119, 7.813, 20.556], [3.546, 3.137, 15.717], [3.901, 4.251, 19.045], [10.039, 9.158, 17.106], [2.256, 6.115, 16.201], [3.974, 5.99, 21.13], [7.067, 2.826, 17.5], [9.751, 0.902, 15.552]]}, "structure_after_r2SCAN": {"cell_angstrom": [10.5, 10.5, 30.0], "elements": "O Si O O O O Si O O O Si O O O Si O O Si O Si O Si O O O Si O Si Si O Si Si O O O O Si O O O O O Si O O O O O Si Si Si Si O O O O O O O O Si O O Si Si Si O O Si O Si O Hf O O O Hf Hf Hf O O O Hf Hf O O O Hf Hf O O Hf O O O O Hf O O Hf Hf Hf O O O O O O Hf O Hf O O O O O Hf O Hf Hf O Hf O Hf O O O O O O Hf O Hf O O O O O Hf Hf O O O O O O O O O O O Pa Pa Pa O O O O Ga O O Ga Pa O O O O O Pa Pa", "tags": "10101111011001011011101010001011110111000010000100101010010000010110110022222221112212211212111112211222112221112121212121212121221122121211121111111111111111111111111111", "positions_angstrom": [[10.137, 4.614, 14.146], [9.276, 6.598, 9.023], [2.083, 10.454, 11.199], [2.996, 5.014, 5.306], [0.182, 4.532, 11.48], [0.153, 8.5, 14.535], [6.096, 6.64, 15.262], [2.211, 1.519, 13.38], [1.563, 6.036, 7.037], [8.528, 6.167, 10.364], [1.316, 0.994, 12.197], [9.256, 2.443, 7.59], [2.486, 1.594, 9.03], [6.167, 5.285, 14.38], [8.118, 1.306, 7.48], [8.843, 0.239, 10.705], [6.711, 7.267, 11.773], [5.619, 5.34, 8.577], [4.349, 1.237, 10.794], [3.113, 0.496, 10.065], [8.723, 7.084, 13.464], [3.418, 9.474, 7.56], [4.66, 6.643, 16.024], [8.483, 7.932, 8.505], [5.098, 1.266, 17.808], [4.455, 5.193, 6.009], [5.246, 6.572, 5.646], [1.819, 4.564, 6.373], [5.349, 1.433, 12.02], [4.248, 5.209, 7.667], [9.773, 4.583, 15.772], [0.082, 3.304, 10.435], [10.125, 8.529, 11.815], [2.228, 4.344, 13.212], [0.328, 7.123, 8.969], [7.445, 4.643, 12.101], [9.333, 9.922, 11.986], [8.008, 9.49, 12.862], [0.644, 3.569, 8.878], [4.739, 2.2, 7.723], [10.146, 8.079, 6.595], [4.772, 8.794, 6.984], [10.254, 7.653, 13.209], [6.522, 4.073, 8.058], [7.016, 1.912, 6.446], [3.622, 9.763, 9.163], [6.17, 6.789, 8.105], [6.835, 1.892, 11.448], [5.922, 2.996, 6.967], [5.887, 7.631, 6.731], [7.991, 1.59, 10.344], [8.675, 8.676, 7.079], [0.87, 2.12, 11.146], [8.685, 10.321, 7.128], [9.011, 2.842, 10.322], [0.257, 4.085, 6.27], [2.465, 3.141, 6.895], [0.853, 6.535, 12.951], [2.119, 8.528, 7.413], [7.323, 1.287, 8.894], [10.026, 3.853, 7.724], [3.101, 0.407, 6.827], [5.366, 3.873, 5.707], [7.112, 5.844, 11.083], [0.922, 7.451, 7.476], [0.77, 4.917, 12.969], [4.941, 2.711, 12.98], [9.201, 5.213, 8.124], [7.412, 7.952, 13.046], [5.821, 5.384, 10.177], [3.167, 1.871, 7.575], [7.318, 8.254, 6.241], [9.168, 2.324, 22.995], [7.814, 9.328, 24.456], [2.563, 5.824, 24.466], [7.813, 5.824, 24.457], [9.181, 5.823, 22.988], [6.512, 4.071, 24.094], [9.181, 9.325, 22.987], [8.995, 5.662, 20.801], [6.636, 2.206, 19.712], [5.567, 0.112, 12.889], [1.266, 7.574, 24.095], [6.518, 7.574, 24.087], [1.002, 4.537, 18.604], [7.755, 0.588, 22.505], [5.364, 2.326, 24.523], [0.049, 2.678, 18.338], [5.843, 10.392, 14.842], [2.505, 4.066, 22.514], [3.024, 0.175, 18.89], [1.259, 0.576, 24.102], [0.094, 3.365, 16.405], [3.787, 9.289, 20.86], [8.805, 4.066, 18.704], [8.637, 1.979, 13.946], [7.502, 8.648, 17.244], [0.111, 2.324, 24.525], [5.034, 4.072, 22.71], [4.813, 0.652, 19.767], [2.215, 4.406, 20.391], [3.929, 5.824, 22.993], [-0.215, 4.072, 22.712], [5.373, 5.829, 24.515], [8.05, 10.12, 18.622], [8.907, 2.375, 20.904], [2.518, 7.576, 22.511], [5.033, 0.578, 22.711], [3.917, 2.326, 23.002], [9.981, 5.971, 16.628], [1.838, 0.699, 20.458], [1.074, 6.12, 20.477], [5.374, 9.323, 24.517], [8.172, 4.09, 15.752], [5.044, 7.576, 22.699], [8.929, 9.338, 20.876], [6.512, 0.577, 24.094], [6.034, 8.015, 18.63], [3.928, 9.326, 22.995], [10.05, 9.228, 19.078], [2.555, 2.327, 24.483], [2.548, 7.635, 20.277], [7.756, 4.065, 22.506], [7.71, 4.083, 20.44], [0.122, 5.828, 24.519], [1.128, 9.237, 20.436], [2.562, 9.327, 24.467], [1.155, 2.621, 20.35], [-0.215, 0.578, 22.712], [2.504, 0.588, 22.516], [0.882, 7.743, 16.359], [0.703, 7.601, 18.438], [1.26, 4.071, 24.102], [7.805, 2.326, 24.474], [8.798, 1.706, 17.21], [-0.204, 7.575, 22.702], [5.623, 4.136, 17.198], [7.768, 7.576, 22.501], [7.957, 0.629, 20.374], [10.075, 5.927, 19.007], [7.314, 6.93, 16.259], [0.121, 9.322, 24.518], [0.927, 0.693, 15.861], [6.29, 9.981, 20.547], [3.415, 7.062, 18.492], [7.754, 9.98, 15.598], [1.983, 2.306, 17.785], [6.378, 1.859, 15.321], [8.599, 7.537, 18.858], [3.962, 0.33, 15.088], [10.424, 0.327, 12.834], [7.222, 3.489, 13.839], [3.319, 4.846, 17.101], [3.003, 0.961, 16.731], [2.513, 8.92, 16.588], [0.076, 0.694, 19.128], [6.429, 5.666, 20.33], [3.747, 1.927, 20.825], [4.123, 8.095, 17.128], [5.528, 9.218, 16.552], [6.244, 8.001, 14.198], [3.231, 2.969, 13.811], [6.9, 7.674, 20.383], [3.411, 3.113, 15.643], [3.598, 4.197, 18.953], [9.796, 9.156, 16.943], [2.054, 6.08, 16.102], [3.57, 5.929, 20.967], [6.876, 2.664, 17.352], [9.572, 0.49, 15.39]]}, "run_times": ["melt and quench of 2 cells with the learned potential PET-MAD, 64 runs (170 atoms): 2,707 to 6,638 s each on 4 vCPUs (AMD EPYC, Intel Xeon).", "r²SCAN relaxation, 128 runs (170 atoms): 291 to 1,567 s each on 16 vCPUs (AMD EPYC, Intel Xeon).", "HSE06 single point, 4 runs (170 atoms): 476 to 1,054 s each on 16 vCPUs (AMD EPYC, Intel Xeon)."]}